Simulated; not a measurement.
{"title": "A matched pair for the selective deposition of Ru: RuCp₂, with Hacac as the inhibitor, on Ru(0001) and on SiO₂", "precursor": "RuCp₂ [bis(cyclopentadienyl)ruthenium]", "inhibitor": "Hacac [acetylacetone (enol)]", "co-reactant": "H₂ [hydrogen]", "series": ["Selective deposition: each precursor, after Hacac [acetylacetone (enol)], on two surfaces. The first is bare Ru(0001), and the second is amorphous SiO₂ with 4.1 OH per nm²", "Selective deposition: RuCp₂ [bis(cyclopentadienyl)ruthenium], after each inhibitor, on two surfaces. The first is bare Ru(0001), and the second is amorphous SiO₂ with 4.1 OH per nm²"], "method": "Plane-wave PAW DFT, on periodic slabs. Learned potentials quenched any glass and proposed the poses and paths, and r²SCAN+rVV10 refined the lowest, so it gives the structures, bond lengths and charges. The other functionals' energies are single points on those structures, with hybrids only where the slab has a gap. A lower pose or path may exist, and only a few sorts of first reaction were searched. On a layer those were up to three sorts at what is left of the surface, and one attack on the inhibitor.", "known_errors": "Such calculations failed our test of whether they predict a measured selectivity. A kinetic rule, which we fixed beforehand, turned their energies into a call of growth on one surface, on the other, or with no selectivity. It was right for 22 of 50 published cases (44%), where always saying “no selectivity” is right for 25. Of the 25 selective cases it got 6 and had 3 backwards, and it called 9 of the other 25 selective. Where all the functionals agreed it was right for 19 of 38. On 24 further cases it got 11, as does that same guess. This tests the slabs, the energies and that rule together, and says nothing of any one energy's accuracy. The simpler comparisons of rates that are given here weren't tested themselves, and neither they nor the methods' agreement should be read as a forecast of whether or where a film grows. Each surface is one small, ideal patch, which is taken to stay as it is. A rate is that of the most reactive site that was found, however scarce, so a face with few such sites can seem as reactive as one with many. Steps, grain boundaries, dirt, later reactions, the precursor's decomposition in the gas and the growth of nuclei are left out, so a ratio of first steps' rates isn't a film's selectivity. This method's transition states missed our check against measurements: r²SCAN+rVV10 put 18 of 19, mostly of small molecules on silicon and metals, lower against the gas than experiments do, and was off by 0.38 eV on average (76% of their mean size, or 3.7 decades in a rate at 250 °C), and rev-vdW-DF2 by 0.30 eV (59%). A second check judged r²SCAN+rVV10's mean errors by pass marks that we fixed beforehand. Its measurements are mostly of small molecules, and its desorptions mostly of weakly bound ones, near 200 K. The 55 free-energy barriers to desorption from metals were 22% off, mostly too high, which passes, but is no better than guessing one value for all (rev-vdW-DF2 was 30% off, mostly too low, and misses). Without Au and Ag r²SCAN+rVV10's error is 32%, which would miss. The 31 on bare oxides and graphite were 18% off, which passes (rev-vdW-DF2 was 29% off, and misses). The 20 prefactors of desorption were 1.5 decades off, mostly too high, which only just passes, but is no better than guessing one value for all. The 16 free-energy barriers to a first reaction on metals were 26% off, mostly too low, which misses (rev-vdW-DF2 was 26% off, mostly too low, and misses). The 14 free-energy barriers to a layer's decomposition on metals were 51% off, mostly too high, which misses, and is no better than guessing one value for all (rev-vdW-DF2 was 50% off, and misses). The worst was four times too high, in a perfect layer that left its fragments no free site, and 3 more layers gave no value. The 10 chances that a precursor reacts at a collision were 4.2 decades off, too high in 8, which misses, and is no better than guessing one value for all (rev-vdW-DF2 was 4.0 decades off, too high in 8, and misses). About half of those references are our estimates from the dose that saturates a face, whereas the calculation is for its best site. The 12 chances that H₂ or CH₄ reacts at a collision with a metal were 1.6 decades off, too high in 12, which passes (rev-vdW-DF2 was 1.0 decades off, too high in 10, and passes). The 43 full layers' densities were 27% off, which misses. On metals the outcome was right for 42 of 43 molecules that react on heating, and 18 of 27 that leave whole, which misses. Another 5 of its slowest cases hadn't ended. No rate was checked for a precursor of Mo, Ru or Hf, on a native oxide, or for any precursor on a layer. The SiO₂ slab isn't in its lowest form. The values here count from the slab as it was prepared, unless they say otherwise.", "definitions": "Energies are electronic ones, in eV, with no zero-point term. A binding energy, a top and a reaction energy count from the surface and the molecule apart, and are negative where they lie lower. A reaction's top is its highest saddle, or what stands in for one, and its products may lie higher still. Its barrier is that top above the whole molecule's bound state, as it's given. No barrier was searched between that state and the gas or a path's start, so the desorption barrier is taken as the binding's size. A reaction's values are those of the site where its path was followed, and its product may lie lower at another. A table of the fastest reaction's rates takes each method's own fastest at each temperature. But on a layer each reaction's way in from the gas was followed too, and gives the top where it's the harder step. A layer's loss counts from the intact layer, with any co-reactant apart. It's that of one of the better-held molecules, so a weaker one may go sooner, and the last ones later. A method that has no value for it is given r²SCAN+rVV10's in the fates. Those and the uptakes are a freshly dosed layer's, before any co-reactant. A star marks what is bound to the surface, and ·H a molecule or ligand that has taken up a hydrogen.", "rates": {"about": "Rates are by transition-state theory, from each named method's energies on r²SCAN+rVV10's structures, with a value for each temperature. The spread is the range of the methods' logarithms. rev-vdW-DF2 and optB88-vdW are close kin, so their agreement shows little. Gases are ideal, with their translation, rigid rotation, symmetry number and spin. Calculated vibrations are r²SCAN+rVV10's harmonic ones, of the whole molecule and of the surface's light atoms that it engages. A small imaginary one counts as real, and any under 50 cm⁻¹ is raised to that. Estimated vibrations come from a rule of ours, which turns a gas's rigid motions into soft vibrations and is fitted to calculated ones, so their prefactors are only typical ones. On 919 calculated states, most of them outside that fit, it misses the free energy's thermal part by 12% on average (about 13-fold in a rate at 280 °C), and by far more with bulky ligands, so it's shifted to match a like calculated state where there is one. For a bulky precursor that is bonded or reacting on an insulator's layer, that shift instead comes from fits of ours to how tightly its structure is held, made on about 4,000 calculated states. With each face left out in turn, they miss those states' thermal part by 5% on average (about threefold in a rate at 250 °C). They're less sure in the most crowded states, and at a top that is no saddle. On a conductor's layer the same fits are used, and are less sure, since they were made on insulators. They're corrected there by half of their mean miss on the clean face, for that precursor or else for others. Every site is taken to cover 0.2 nm², to match the calculated one, to ignore its neighbours and to trap each molecule that strikes it while it's empty. Desorption follows from that by detailed balance. “At once” marks a constant over kT/h, about 10¹³ s⁻¹, where this theory fails and no spread is given. A reaction's rate is how fast an unreacted site is converted for good, if that were its only reaction. A product can fall back until its by-product leaves, or until a further step uses it up, which is assumed to take a second. Only the time that a site spends unreacted is counted, so a rate can exceed that step's. A layer's group that leaves as a molecule counts as lost only once it's in the gas. An H atom that splits off an arriving molecule on a metal is assumed not to return. The rate includes the wait for a molecule, so it can't exceed the collisions, and methods that all reach that limit may still differ on the barrier. Tunnelling, other conformers and a weakly bound molecule's free gliding are left out, so the spread isn't the whole error. These are single steps on an ideal face, and not rates of growth.", "celsius": [150, 250, 350], "pressures_Pa": {"precursor": 10, "inhibitor": 100, "co-reactant": 100}}, "surfaces": {"Ru(0001)": {"is": "bare Ru(0001)", "work_function_eV": {"r²SCAN+rVV10": 5.15}}, "SiO₂": {"is": "amorphous SiO₂ with 4.1 OH per nm²", "note": "This is one patch of 1.5 nm² of one glass, whose sites differ from each other and from other patches'. It has strained small rings, and hollows about 5 Å deep.", "slab's_band_edges_from_the_vacuum_eV": {"r²SCAN+rVV10": {"highest_filled": -8.15, "lowest_empty": -1.93}, "HSE06-D3(BJ)": {"highest_filled": -9.09, "lowest_empty": -1.75}}}}, "precursor_on_the_clean_surfaces": {"Ru(0001)": {"cell": "1.01 nm², 64 atoms before the gas, 3×3 k-points and 510 eV", "doubts": ["Some of these results are doubtful; see the notes after them."], "whole_molecule": {"shortest_distances_Å": {"its Ru to the face's Ru": 2.47, "its C to the face's Ru": 2.13}, "its_most_stretched_bond": "Ru–C, by 111%", "bader_charge_of_the_bound_molecule_e": -0.47, "binding_energy_eV": {"r²SCAN+rVV10": -2.71, "rev-vdW-DF2": -2.33, "optB88-vdW": -2.21, "spread": "0.50 eV (18%)"}, "vibrations": "calculated"}, "fastest_reaction_by_r²SCAN+rVV10_at_250_C": {"equation": "RuCp₂ → C₁₀H₉Ru* + H*, by C–H scission", "doubts": ["Some of these results are doubtful; see the notes after them."], "sort": "scission of one of its C–H bonds", "lengths_at_its_top_Å": {"C–H, parting": 1.55}, "bader_charge_of_the_gas's_atoms_at_its_end_e": -0.76, "vibrations": "calculated", "log10_prefactor_per_second_at_250_C": 12.5, "notes_on_the_results": {"doubts": ["By r²SCAN+rVV10 at 250 °C its H could return within a second, so its rate holds only if that H is carried off."]}}, "log10_rate_of_the_fastest_reaction_per_site_per_second": {"r²SCAN+rVV10": [4.2, 4.2, 4.1], "rev-vdW-DF2": [4.2, 4.2, 4.1], "optB88-vdW": [4.2, 4.2, 4.1], "spread": [0.0, 0.0, 0.0]}, "notes_on_the_results": {"doubts": ["The bound molecule comes within 2.9 Å of its periodic image, so its energy includes that contact.", "The bound molecule has a bond far longer than in the gas (Ru–C, by 111%), so it's only loosely called whole. Its binding, and the barriers that count from it, are those of a molecule that has already opened or partly come apart."]}}}, "inhibitor_on_the_clean_surfaces": {"Ru(0001)": {"cell": "1.01 nm², 64 atoms before the gas, 3×3 k-points and 540 eV", "whole_molecule": {"shortest_distances_Å": {"its C to the face's Ru": 2.18, "its O to the face's Ru": 2.11, "its H to the face's Ru": 1.83}, "its_most_stretched_bond": "C–H, by 9%", "bader_charge_of_the_bound_molecule_e": -0.6, "binding_energy_eV": {"r²SCAN+rVV10": -2.17, "rev-vdW-DF2": -1.67, "optB88-vdW": -1.52, "spread": "0.65 eV (30%)"}, "vibrations": "calculated", "desorption": {"log10_prefactor_per_second_at_250_C": 20.0, "log10_rate_constant_per_second": {"r²SCAN+rVV10": [-6.1, -1.1, 2.3], "rev-vdW-DF2": [-0.2, 3.7, 6.3], "optB88-vdW": [1.5, 5.1, 7.5], "spread": [7.6, 6.2, 5.2]}}}, "fastest_reaction_by_r²SCAN+rVV10_at_250_C": {"equation": "Hacac → C₅H₇O₂* + H*, by C–H scission", "doubts": ["Some of these results are doubtful; see the notes after them."], "sort": "scission of one of its C–H bonds", "lengths_at_its_top_Å": {"C–H, parting": 1.39}, "bader_charge_of_the_gas's_atoms_at_its_end_e": -1.01, "barrier_eV": {"r²SCAN+rVV10": 0.03, "rev-vdW-DF2": 0.03, "optB88-vdW": 0.06, "spread": "0.03 eV"}, "vibrations": "calculated", "notes_on_the_results": {"doubts": ["Its reaction energy is that of a lower form of the product, to which no way was calculated."]}}, "log10_rate_of_the_fastest_reaction_per_site_per_second": {"r²SCAN+rVV10": [5.4, 5.4, 5.3], "rev-vdW-DF2": [5.4, 5.4, 5.3], "optB88-vdW": [5.4, 5.4, 5.3], "spread": [0.0, 0.0, 0.0]}, "other_reactions": [{"equation": "Hacac → acac* + H*, by O–H scission", "doubts": ["Some of these results are doubtful; see the notes after them."], "notes_on_the_results": {"doubts": ["Its reaction energy is that of a lower form of the product, to which no way was calculated."]}}]}, "SiO₂": {"cell": "1.45 nm², 101 atoms before the gas, 1×1 k-points and 540 eV", "whole_molecule": {"shortest_distances_Å": {"its O to the face's H": 1.67}, "bader_charge_of_the_bound_molecule_e": 0.05, "binding_energy_eV": {"r²SCAN+rVV10": -1.15, "rev-vdW-DF2": -1.07, "optB88-vdW": -1.32, "HSE06-D3(BJ)": -1.18, "ωB97M-V": -1.15, "spread": "0.25 eV (22%)"}, "vibrations": "calculated", "desorption": {"log10_prefactor_per_second_at_250_C": 18.1, "log10_rate_constant_per_second": {"r²SCAN+rVV10": [5.5, 7.9, 9.5], "rev-vdW-DF2": [6.5, 8.7, 10.2], "optB88-vdW": [3.5, 6.3, 8.2], "HSE06-D3(BJ)": [5.1, 7.6, 9.3], "ωB97M-V": [5.5, 7.9, 9.6], "spread": [3.0, 2.4, 2.0]}}}, "fastest_reaction_by_r²SCAN+rVV10_at_250_C": {"equation": "OH* + Hacac → acac* + H₂O", "doubts": ["Some of these results are doubtful; see the notes after them."], "sort": "condensation of its O–H with the face's O–H group", "lengths_at_its_top_Å": {"O–H, parting": 1.37, "Si–O, parting": 1.82, "H–O, forming": 1.07, "Si–O, forming": 1.77}, "barrier_eV": {"r²SCAN+rVV10": 1.35, "rev-vdW-DF2": 1.36, "optB88-vdW": 1.5, "HSE06-D3(BJ)": 1.45, "ωB97M-V": 1.43, "spread": "0.15 eV (11%)"}, "desorption_barrier_of_the_by_product_eV": {"r²SCAN+rVV10": 0.53, "rev-vdW-DF2": 0.36, "optB88-vdW": 0.45, "HSE06-D3(BJ)": 0.33, "ωB97M-V": 0.49, "spread": "0.20 eV (38%)"}, "vibrations": "calculated", "log10_prefactor_per_second_at_250_C": 11.8, "notes_on_the_results": {"doubts": ["A stretch of its way has no located saddle, and a higher one may lie there."]}}, "log10_rate_of_the_fastest_reaction_per_site_per_second": {"r²SCAN+rVV10": [-4.3, -3.6, -3.2], "rev-vdW-DF2": [-5.4, -4.6, -4.0], "optB88-vdW": [-4.3, -3.5, -3.0], "HSE06-D3(BJ)": [-4.3, -4.2, -3.7], "ωB97M-V": [-4.2, -4.0, -3.8], "spread": [1.2, 1.1, 1.0]}, "other_reactions": [{"equation": "Hacac → acac* + H*, by O–H scission, opening one of the face's Si–O bonds", "notes_on_the_results": {"doubts": ["At 250 °C its product mostly falls back."]}}]}}, "inhibitor_layers": {"Ru(0001)": {"form": "a layer of C₅H₇O₂ from Hacac, held by C–Ru and O–Ru bonds (Hacac → C₅H₇O₂* + ½ H₂)", "molecules_in_the_cell": 4, "molecules_per_nm2": 2.5, "height_Å": 4.5, "bonds_to_the_face": {"C–Ru": {"for_each_molecule": 3.0, "mean_Å": 2.25}, "O–Ru": {"for_each_molecule": 1.8, "mean_Å": 2.17}}, "share_of_the_face_hidden_from_above": 0.89, "widest_opening_from_above_Å": 1.5, "widest_opening_with_one_missing_Å": 3.9, "energy_of_adding_the_first_eV": {"r²SCAN+rVV10": -2.35, "rev-vdW-DF2": -1.91, "optB88-vdW": -1.8, "spread": "0.55 eV (23%)"}}, "SiO₂": {"doubts": ["Some of these results are doubtful; see the notes after them."], "molecules_in_the_cell": 1, "molecules_per_nm2": 0.7, "height_Å": 4.3, "bonds_to_the_face": {"O–Si": {"for_each_molecule": 2.0, "mean_Å": 1.82}}, "hydrogen_bonds": {"the face's O–H to its O": {"for_each_molecule": 1.0, "mean_Å": 1.97}}, "share_of_the_face_hidden_from_above": 0.24, "widest_opening_from_above_Å": 8.0, "face's_protons_left_in_the_cell": {"O–H": 7}, "energy_of_adding_the_first_eV": {"r²SCAN+rVV10": -1.19, "rev-vdW-DF2": -1.0, "optB88-vdW": -1.19, "HSE06-D3(BJ)": -1.16, "ωB97M-V": -1.25, "spread": "0.25 eV (21%)"}, "notes_on_the_results": {"doubts": ["By r²SCAN+rVV10 this form wouldn't be taken up in 100 s at 100 Pa and then stay for a second, between 100 and 300 °C, so the layer may not form.", "The layer that we call full hides 24% of the face, not counting the face's own groups, and has an opening 8.0 Å wide. One more molecule can be added, and only our criterion on its energy stops the layer there."]}}}, "precursor_on_a_full_layer": {"Ru(0001)": {"whole_molecule": {"shortest_distances_Å": {"its H to an inhibitor's O": 2.32}, "height_of_its_Ru_above_the_undisturbed_layer's_highest_heavy_atom_Å": -0.1, "bader_charge_of_the_bound_molecule_e": 0.0, "binding_energy_eV": {"r²SCAN+rVV10": -0.82, "rev-vdW-DF2": -0.71, "optB88-vdW": -0.94, "spread": "0.23 eV (28%)"}, "vibrations": "estimated", "desorption": {"log10_prefactor_per_second_at_250_C": 16.3, "log10_rate_constant_per_second": {"r²SCAN+rVV10": [7.8, 9.5, 10.5], "rev-vdW-DF2": [9.2, 10.6, 11.5], "optB88-vdW": [6.4, 8.3, 9.6], "spread": [2.8, 2.3, 1.9]}}}, "fastest_reaction_by_r²SCAN+rVV10_at_250_C": {"equation": "RuCp₂ → C₁₀H₉Ru* + H*, by C–H scission", "doubts": ["Some of these results are doubtful; see the notes after them."], "sort": "scission of one of its C–H bonds", "lengths_at_its_top_Å": {"C–H, parting": 1.58}, "barrier_eV": {"r²SCAN+rVV10": 1.47, "rev-vdW-DF2": 1.49, "optB88-vdW": 1.51, "spread": "0.04 eV (3%)"}, "top_eV": {"r²SCAN+rVV10": 0.65, "rev-vdW-DF2": 0.78, "optB88-vdW": 0.57, "spread": "0.21 eV (32%)"}, "vibrations": "estimated", "log10_prefactor_per_second_at_250_C": 11.9, "notes_on_the_results": {"doubts": ["By r²SCAN+rVV10 at 250 °C its H could return within a second, so its rate holds only if that H is carried off.", "The search moved inhibitors by up to 4.2 Å across the face, and the energies include that. No barrier to those moves was calculated, so the layer may block more than this shows."]}}, "log10_rate_of_the_fastest_reaction_per_site_per_second": {"r²SCAN+rVV10": [-7.0, -5.8, -4.9], "rev-vdW-DF2": [-8.6, -7.0, -6.0], "optB88-vdW": [-6.1, -5.0, -4.3], "spread": [2.5, 2.0, 1.7]}, "other_reactions": [{"equation": "[C₅H₆O₂]H* + RuCp₂ → [C₅H₆O₂]Ru(C₅H₅)* + CpH, where the inhibitor's group is in square brackets", "r²SCAN+rVV10": {"reaction_energy_with_the_by_product_in_the_gas_eV": 2.24}}]}, "SiO₂": "It wasn't calculated, since this layer isn't shown to stay at any of these temperatures, by any of the methods."}, "precursor_on_a_layer_with_one_molecule_missing": {"Ru(0001)": {"whole_molecule": {"shortest_distances_Å": {"its H to the face's Ru": 2.36}, "height_of_its_Ru_above_the_undisturbed_layer's_highest_heavy_atom_Å": 2.1, "bader_charge_of_the_bound_molecule_e": 0.02, "binding_energy_eV": {"r²SCAN+rVV10": -0.87, "rev-vdW-DF2": -0.66, "optB88-vdW": -0.87, "spread": "0.21 eV (24%)"}, "vibrations": "estimated", "desorption": {"log10_prefactor_per_second_at_250_C": 16.3, "log10_rate_constant_per_second": {"r²SCAN+rVV10": [7.3, 9.0, 10.2], "rev-vdW-DF2": [9.7, 11.0, 11.8], "optB88-vdW": [7.2, 9.0, 10.1], "spread": [2.5, 2.0, 1.7]}}}, "fastest_reaction_by_r²SCAN+rVV10_at_250_C": {"equation": "RuCp₂ → C₁₀H₉Ru* + H*, by C–H scission", "doubts": ["Some of these results are doubtful; see the notes after them."], "sort": "scission of one of its C–H bonds", "lengths_at_its_top_Å": {"C–H, parting": 1.58}, "barrier_eV": {"r²SCAN+rVV10": 0.39, "rev-vdW-DF2": 0.46, "optB88-vdW": 0.56, "spread": "0.17 eV (44%)"}, "reaction_energy_eV": {"r²SCAN+rVV10": -0.84, "rev-vdW-DF2": -0.5, "optB88-vdW": -0.6, "spread": "0.34 eV (40%)"}, "vibrations": "estimated", "log10_prefactor_per_second_at_250_C": 11.9, "notes_on_the_results": {"doubts": ["By r²SCAN+rVV10 at 250 °C its H could return within a second, so its rate holds only if that H is carried off."]}}, "log10_rate_of_the_fastest_reaction_per_site_per_second": {"r²SCAN+rVV10": [4.2, 4.1, 3.9], "rev-vdW-DF2": [3.3, 2.6, 2.2], "optB88-vdW": [4.1, 3.5, 3.0], "spread": [0.9, 1.5, 1.7]}}, "SiO₂": "It wasn't calculated, since this layer isn't shown to stay at any of these temperatures, by any of the methods."}, "comparison": {"about": "These are calculated steps on ideal slabs, and no forecast of whether or where a film grows, even where the methods agree. A rule that we built on such steps called 22 of 50 published cases of selective deposition rightly (44%), where always saying “no selectivity” gets 25. What follows comes from the same states as the rates above. The precursor's uptake is how often an empty site gains it for at least a second. Where the bound molecule stays that long, every collision is assumed to count, less any that a calculated saddle before that state turns back. Otherwise it's the collisions times the chance of its likeliest reaction that leaves its central atom there. It has a range where a product can fall back or carry that atom off, or where the whole molecule, if it ignored its neighbours, would fill most sites but leaves within a second, as the further step that uses that state up takes a second or no time. Where r²SCAN+rVV10 has a by-product leave within that second, its calculated exit is the further step, and gives no range. By our own criterion the inhibitor stays where a lone molecule takes the layer's form within 100 s at 100 Pa, and then can't return to the gas within a second. A form that loses an H to a metal, or an acidic one to a bare metallic nitride's N or a metal's adsorbed O (whose hop to the metal is assumed), stays instead unless it's over 0.2 eV uphill in free energy, with that H adsorbed or gone as H₂ at 0.1 Pa, and always where we lack the H's energy. The layer is then taken to be complete, unless heat removes one of its molecules, or takes one over the top of a scission on a metal (other than a β hydrogen's), within a second, which may only thin it, and the precursor then has no rate. Nor has it where a form that wouldn't last crosses such a top, or loses one of two fragments other than H, sooner than it returns to the gas. Otherwise, where no form stays the surface is taken to be clean, though a few molecules may still break there, and where only another form does, whose layer wasn't calculated, the precursor has no rate. A layer is full by our own cut-off on what a further molecule gains, and a missing molecule's site is as it was before the inhibitor came. Further bonds, cross-links and reactions of a molecule's leftover ligands are left out, and only a few sorts of loss were searched. A form that has given off a by-product is assumed not to return, though on a hydroxylated oxide it might, by taking a neighbouring OH's proton.", "the_inhibitor's_fate": {"Ru(0001)": {"note": "These leave out its decomposition, which has no calculated rate.", "r²SCAN+rVV10": ["stays unless it decomposes", "stays unless it decomposes", "stays unless it decomposes"], "rev-vdW-DF2": ["stays unless it decomposes", "stays unless it decomposes", "stays but may not fill its layer"], "optB88-vdW": ["stays unless it decomposes", "stays unless it decomposes", "stays but may not fill its layer"]}, "SiO₂": {"r²SCAN+rVV10": ["reacts too slowly to stay", "doesn't stay", "doesn't stay"], "rev-vdW-DF2": ["reacts too slowly to stay", "doesn't stay", "doesn't stay"], "optB88-vdW": ["reacts too slowly to stay", "doesn't stay", "doesn't stay"], "HSE06-D3(BJ)": ["reacts too slowly to stay", "doesn't stay", "doesn't stay"], "ωB97M-V": ["reacts too slowly to stay", "reacts too slowly to stay", "doesn't stay"]}}, "log10_of_the_precursor's_uptake_on_Ru(0001)_over_that_on_SiO₂": {"without the inhibitor": {"r²SCAN+rVV10": ["12.3 to 17.2", 14.6, 12.2], "rev-vdW-DF2": ["13.1 to 17.4", 14.6, 12.2], "optB88-vdW": ["8.4 to 13.1", 11.6, 9.7], "spread": [4.7, 3.0, 2.5]}}, "at_250_C": {"the inhibitor": "By r²SCAN+rVV10, on Ru(0001) the inhibitor stays unless it decomposes, and on SiO₂ it doesn't stay. On Ru(0001) no rate is given for the layer's loss by heat or H₂. On SiO₂ the inhibitor would react in about 10^3.6 s, so a longer dose or a slightly lower barrier would leave some of it. The film's own surface is like Ru(0001), so in this model further doses of the inhibitor would fare on the film as they do there.", "without the inhibitor": "By r²SCAN+rVV10, on Ru(0001) the precursor binds by 2.7 eV and stays, and is assumed to be taken up at every collision, which is an upper limit, as any barrier on its way in is left out. On Ru(0001) its bound state already has a bond far longer than in the gas, and so is partly reacted. On SiO₂ the precursor is taken up by reacting (O–H* + RuCp₂ → O–Ru(C₅H₅)* + CpH), at under 10^-10 s⁻¹. Its calculated uptake is at least tenfold faster on Ru(0001) by all 3 methods."}}}